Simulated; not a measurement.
{"formula": "C4H10N2O10Zn", "space_group": "C2/c", "property": "spin–orbit splittings at the band edges", "method": {"name": "r²SCAN with spin–orbit coupling", "program": "dft", "known_error": "In our tests on 11 semiconductors with no atom heavier than tellurium, r²SCAN's split-off energies were typically 5% under the measured ones (in Carrier and Wei, arXiv:cond-mat/0403409), while its gaps are usually too narrow, and its spin splittings have had only one test against measurement (Sakano et al., arXiv:1205.3005)."}, "notes": ["The bands, and so the gap, were made self-consistent with spin–orbit coupling, with no atom moved.", "The crystal has an inversion, which with time reversal keeps every level twofold, so no band's spins are split.", "Coordinates of k are in the reciprocal axes of the conventional cell.", "The remaining notes are on the crystal's structure and ground state.", "The gap in r²SCAN+rVV10 is typically 20 to 30% too narrow, by our tests."], "structure": {"cell": {"a": 13.507, "b": 7.086, "c": 9.852, "beta": 91.21}, "sites": [["N", "8f", 0.1539, 0.0829, 0.2736], ["H", "8f", 0.0295, 0.3759, 0.1209], ["H", "8f", 0.0617, 0.172, 0.4865], ["H", "8f", 0.1621, 0.2599, 0.9862], ["H", "8f", 0.174, 0.3561, 0.7622], ["H", "8f", 0.1711, 0.5117, 0.9788], ["Zn", "4e", 0, 0.8125, 0.25], ["C", "8f", 0.0238, 0.4031, 0.0116], ["C", "8f", 0.1259, 0.3893, 0.9512], ["O", "8f", 0.0392, 0.2658, 0.5526], ["O", "8f", 0.0807, 0.0311, 0.3474], ["O", "8f", 0.1107, 0.3827, 0.8062], ["O", "8f", 0.1574, 0.0241, 0.1563], ["O", "8f", 0.2176, 0.1885, 0.3252]], "relaxed_in": "r²SCAN+rVV10", "starting_structure": "a measured one from the Crystallography Open Database"}, "values": {"r²SCAN_gap_without_the_coupling_eV": 3.97, "r²SCAN_gap_with_the_coupling_eV": 3.97, "valence_top_at": "zone-boundary point k = (1, 0, 0)", "conduction_bottom_at": "near k = (1, 0.33, 0)", "valence_spin_splitting_meV": 0, "valence_spin_splitting_coefficient_α_eV_Å": 0, "conduction_spin_splitting_meV": 0, "conduction_spin_splitting_coefficient_α_eV_Å": 0}, "ground_state": {"method": "r²SCAN+rVV10", "program": "dft", "energy_above_hull_meV_per_atom": 477, "magnetic_order": "none"}, "notes_on_the_results": {"notes": ["Without the coupling, neither edge is a threefold level that lies clear of the other bands, so no split-off energy is given."]}, "run_times": {"this_property": ["r²SCAN single point, 2 runs (54 atoms): 9 s (24 k-points) and 15 s (96 k-points) on 16 vCPUs (AMD EPYC).", "r²SCAN single point with band energies, 2 runs (54 atoms, 24 k-points): 12 s (bands at 15 k-points) and 21 s (bands at 56 k-points) on 16 vCPUs (AMD EPYC).", "r²SCAN+SOC single point with band energies (54 atoms, 24 k-points, with a search for the band edges over many further k-points): 30 s on 16 vCPUs (AMD EPYC).", "Together these used 23 vCPU-minutes."]}}